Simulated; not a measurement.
{"material": "amorphous Ge₃₃Se₅₉Te₈", "nominal_atomic_percent": {"Ge": 33.0, "Se": 59.0, "Te": 8.0}, "how_its_cells_were_made": "A learned potential (a NEP) cooled 6 melts of about 100 atoms (starting temperature 1200 K) at 0.7 K/ps, under 0.3 GPa, and another, PET-MAD, annealed them. VASP, in r²SCAN+rVV10 without spin, then relaxed each glass's atoms and volume at 0 K. The melts were cooled under a load, which was chosen to bring six trial glasses near their measured densities. So fast a quench leaves more disorder than a real glass has, and the composition may really crystallise or unmix.", "cell": "Number 1 of 6. One cell's values scatter about the glass's.", "atoms_in_the_cell": {"Ge": 33, "Se": 59, "Te": 8}, "structure": {"method": "A learned potential's quench, last relaxed in r²SCAN+rVV10 by our DFT code.", "cubic_cell_side_angstrom": 14.589, "positions_angstrom": {"Ge": [[11.09, 13.47, 9.05], [3.47, 9.21, 0.58], [6.25, 7.11, 6.74], [12.85, 6.53, 11.29], [8.8, 5.67, 5.86], [11.33, 9.56, 11.12], [9.25, 4.23, 2.08], [0.4, 4.69, 13.5], [12.77, 12.87, 4.06], [3.56, 2.82, 8.0], [8.18, 0.27, 12.07], [1.23, 13.54, 7.97], [11.09, 11.22, 1.16], [6.15, 7.98, 12.73], [4.38, 12.07, 6.84], [9.51, 6.7, 12.88], [1.61, 3.0, 1.94], [3.81, 3.34, 4.01], [3.15, 6.31, 8.33], [14.07, 1.29, 13.75], [3.49, 12.85, 0.45], [8.25, 11.0, 14.27], [7.23, 13.34, 9.36], [10.57, 2.44, 3.46], [13.55, 11.69, 9.91], [6.77, 3.73, 1.86], [0.43, 10.82, 1.59], [6.64, 0.87, 0.66], [5.03, 9.46, 9.55], [4.5, 11.23, 3.48], [11.62, 3.78, 13.21], [12.72, 9.29, 3.79], [11.75, 5.98, 4.26]], "Se": [[2.81, 13.73, 6.21], [2.19, 4.78, 0.44], [11.97, 4.37, 10.95], [10.71, 9.69, 4.76], [5.89, 2.89, 14.32], [3.88, 10.16, 5.48], [4.38, 4.61, 9.35], [11.71, 1.42, 13.4], [3.06, 8.16, 9.84], [1.78, 0.23, 9.87], [12.22, 13.22, 1.77], [14.26, 1.71, 1.51], [7.59, 7.44, 4.82], [6.6, 6.11, 11.33], [14.38, 10.98, 4.21], [6.61, 12.69, 6.36], [4.16, 7.32, 13.86], [8.34, 2.36, 10.96], [8.63, 3.6, 4.68], [1.2, 3.01, 8.22], [10.27, 0.03, 7.17], [4.28, 11.69, 9.18], [2.62, 0.08, 13.84], [8.95, 10.9, 2.03], [5.14, 5.06, 2.99], [12.33, 7.82, 9.46], [6.12, 10.05, 11.62], [9.36, 13.14, 10.76], [10.96, 6.28, 6.49], [3.99, 6.75, 6.17], [8.79, 0.29, 14.38], [7.37, 5.23, 7.69], [8.04, 8.03, 14.26], [13.6, 10.43, 11.87], [3.03, 11.0, 13.64], [13.09, 14.03, 10.27], [6.75, 9.03, 8.03], [12.49, 3.78, 4.03], [11.6, 11.16, 8.6], [12.99, 4.87, 0.18], [1.55, 4.07, 4.09], [9.37, 4.43, 13.73], [13.79, 7.22, 4.18], [3.45, 1.58, 2.44], [5.84, 13.17, 0.58], [2.58, 12.46, 2.62], [10.56, 11.45, 13.49], [0.54, 6.53, 12.01], [6.2, 13.69, 11.61], [12.62, 9.36, 1.38], [8.75, 6.77, 10.64], [7.01, 1.56, 2.89], [4.83, 2.54, 5.98], [11.67, 7.68, 13.12], [5.37, 9.65, 1.94], [13.79, 14.54, 7.17], [1.58, 8.59, 1.79], [0.85, 11.26, 8.59], [0.62, 2.69, 12.24]], "Te": [[0.39, 13.5, 13.27], [6.32, 13.01, 3.84], [10.01, 6.71, 2.46], [14.19, 0.34, 4.7], [4.35, 0.88, 9.52], [0.8, 5.47, 7.6], [7.34, 1.49, 8.79], [10.64, 12.45, 5.54]]}}, "density": {"method": "The volume that VASP's r²SCAN+rVV10 gave after the learned potential's quench.", "known_error": "It was about 4% under the measured density in 32 chalcogenide glasses and films.", "g_per_cm3": 4.32}, "thermal_conductivity": {"method": "Calculated by the harmonic theory of Allen and Feldman, in r²SCAN+rVV10 without spin, by our plane-wave PAW DFT code. That relaxed the cell's atoms again at its volume, to 0.003 eV/Å, and found its force constants by perturbation theory, at 300 eV and Γ. They were interpolated to 4×4×4 wavevectors, with the long-ranged forces of the Born charges. A mode's diffusivity sums its couplings to the others by the heat flux, and we gave that sum's delta function a Gaussian's standard deviation of 0.39 meV, which is four spacings of the lower half of the modes. The modes have Bose–Einstein statistics, and the structure is frozen at every temperature. Anharmonicity, the long free paths of sound waves, any electrons' heat and a film's interfaces are left out.", "known_error": "It usually reads low, and it failed its check on changes. For about 35 chalcogenide glasses and films at room temperature, it gave a median of about 0.75 of the measured value, and 0.6 to 1.15 for eight in ten. Most bulk selenides read about 0.7, as did Ge₂Sb₂Te₅, the best-measured film, while one laboratory's films and two Te-rich glasses mostly read high. It followed the changes among bulk Ge–Ga–Se glasses, but among like tellurides it did worse than assuming none. Other temperatures are unchecked, and many such glasses soften or crystallise below 600 K.", "at_300_k_w_per_m_k": 0.134, "along_x_y_and_z_at_300_k_w_per_m_k": [0.147, 0.124, 0.13], "by_temperature_w_per_m_k": {"100 K": 0.119, "150 K": 0.127, "200 K": 0.131, "250 K": 0.133, "300 K": 0.134, "400 K": 0.135, "500 K": 0.135, "600 K": 0.136}}, "dielectric_response": {"method": "Perturbation theory in r²SCAN+rVV10 by our DFT code, on one shifted k-point, with the ions' part from the harmonic modes at Γ. One soft mode can dominate that part in a cell.", "known_error": "These weren't checked against measurements, and defect levels in a quenched cell's gap can inflate them. In 99 chalcogenide cells the electronic constant was a median 6% above that of a method in VASP, and the static one 9%. In this cell, the program warned that the k-points may be too few for this response.", "electronic_dielectric_constant": 6.94, "static_dielectric_constant": 11.1, "mean_born_charges_e": {"Ge": 2.28, "Se": -1.28, "Te": 0.02}}, "run_times": ["r²SCAN+rVV10 relaxation, perturbation theory with a field and Allen–Feldman sums in our DFT code (100 atoms): 1,035 s on 16 vCPUs (AMD EPYC)."]}